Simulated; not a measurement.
{"formula": "Cu2MgO4", "space_group": "I4_1/a", "property": "dielectric response", "method": {"name": "r²SCAN perturbation theory, at 0 K", "program": "dft"}, "notes": ["In our tests on crystals that have gaps under 1.5 eV and no Pb or Bi, the electronic permittivity was up to 40% off.", "Our six compounds of Cu had electronic permittivities 15 to 38% too high.", "The indices and the reflectance, at normal incidence, hold well below the gap and above the vibrations, and the polarisability is by Clausius and Mossotti's relation. A single permittivity is a mean over directions, and the single index and the reflectance follow from the mean electronic permittivity. The principal indices are listed lowest first, and the birefringence is their spread.", "Tensors have x along a and y in the plane of a and b, and a Born tensor is that of the atom at its site's listed position, with a row for each direction of the field.", "The listed frequencies are harmonic, at Γ and transverse, with each degenerate set given once. Stability away from Γ wasn't calculated.", "The remaining notes are on the crystal's structure and ground state.", "In our tests on oxides and fluorides of Cu or Ag that is beyond divalent, the gap in r²SCAN was typically 45 to 65% narrower than HSE06's, which may itself be too wide."], "caution": "Some of these results are doubtful; see the notes after them.", "values": {"static_permittivity": 15.5, "electronic_permittivity": 9.08, "ionic_permittivity": 6.46, "refractive_index": 3.01, "principal_refractive_indices": [2.76, 2.76, 3.465], "birefringence": 0.705, "reflectance_below_the_gap": 0.252, "electronic_polarisability_Å3_per_formula_unit": 11.7, "static_permittivity_tensor": [[11.4, 0, 0], [0, 11.4, 0], [0, 0, 23.7]], "electronic_permittivity_tensor": [[7.62, 0, 0], [0, 7.62, 0], [0, 0, 12.0]], "born_charges_e": [{"site": "Cu", "mean": 1.6, "tensor": [[2.24, 0.39, -0.11], [0.5, 0.84, 0.26], [0.74, 0.05, 1.72]]}, {"site": "Mg", "mean": 2.38, "tensor": [[2.39, -0.11, 0], [0.11, 2.39, 0], [0, 0, 2.36]]}, {"site": "O", "mean": -1.39, "tensor": [[-1.2, 0.27, 0.48], [0.16, -1.53, -0.6], [0.28, -0.45, -1.45]]}], "infrared_active_frequencies_cm-1": [127, 185, 198, 217, 242, 292, 379, 426, 586, 612, 674, 681], "permittivity_that_each_adds": [3.44, 0.02, 0.06, 0.01, 0.69, 0.7, 0.42, 0.1, 0.3, 0.03, 0.37, 0.3], "other_optical_frequencies_cm-1": [178, 185, 225, 232, 258, 316, 335, 378, 431, 498, 510, 532, 570, 577, 610, 675, 707], "highest_polar_longitudinal_frequency_cm-1": 708}, "structure": {"origin_choice": 2, "cell": {"a": 5.368, "c": 9.313}, "sites": [["Cu", "8c", 0, 0, 0], ["Mg", "4b", 0, 0.25, 0.625], ["O", "16f", 0.1569, 0.0468, 0.8272]], "relaxed_in": "r²SCAN", "starting_structure": "a calculated one from the Alexandria database"}, "ground_state": {"method": "r²SCAN", "program": "dft", "energy_above_hull_meV_per_atom": 12, "magnetic_order": "none"}, "notes_on_the_results": {"notes": ["The k-mesh may be coarse for the vibrations. It wasn't refined further, since a small error in their forces would change the static permittivity by under 4%.", "The least direct gap is only 1.01 eV in r²SCAN, whose gaps are usually too narrow, so the electronic permittivity and the figures that grow with it may be too large. In our tests r²SCAN's ε∞ was 7% above measurement in GaAs, but 29% in Cu₂O, whose band edge has d states.", "Of the 6.46 that the ions add to the mean permittivity, 3.44 comes from the vibration at 127 cm⁻¹ (kinetic energy 86% Mg), 0.70 from that at 292 cm⁻¹ (47% Cu, 34% Mg and 19% O) and 0.69 from that at 242 cm⁻¹ (51% Cu, 37% Mg and 12% O). The polar vibrations' mean frequency, weighted by what each adds and taken over inverse squares, is 164 cm⁻¹.", "The lowest optical vibration's kinetic energy is 86% Mg, and the highest one's 86% O and 14% Cu.", "The structure's symmetry forbids piezoelectricity."], "on_the_method": {"known_error": "In our tests against measurements, in r²SCAN, electronic permittivities over 5, in transition metals' compounds, were typically 16% too high (12 crystals), and static ones under 20 in those compounds were 13% off (10, mostly measured at room temperature)."}}, "run_times": {"this_property": ["r²SCAN DFPT Γ-point phonons, permittivity and Born charges with their ground state (14 atoms, 6×6×6 k-mesh, further k-points of its own for the field's response): 47 s on 16 vCPUs (AMD EPYC)."]}}